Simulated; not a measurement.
{"formula": "LaRh4Ga6", "space_group": "P-6m2", "property": "relaxed structure and formation energy", "method": {"name": "r²SCAN", "program": "dft", "known_error": "On alloys and other crystals with few anions or none in our tests, it missed measured formation enthalpies by 0.05 eV per atom and volumes by 1.5% on average. Its competing phases and elements may have used any of our builds. Put on one zero, their energies agreed within 0.13 meV per atom in nine of ten, but about one magnetic run in fifty ended in another state."}, "notes": ["A learned potential took the relaxation's first steps, and DFT finished it. No distortion of lower symmetry was looked for, except any that an order of spins or orbitals brings, so the crystal may be unstable against one.", "The hull is built from a list of measured and predicted phases of these elements, in the same method. Most of those were relaxed by a learned potential and then loosely by DFT, which in a few left the potential's cell as it was.", "In our tests the cohesive energies of 22 transition metals missed by 0.4 eV per atom on average, and a compound carries its elements' errors in proportion.", "The states at the Fermi level are averaged over about 0.1 eV.", "A label such as Rh1 counts that element's sites, in the structure's order.", "The formation energy is relative to double hcp La, fcc Rh and α-Ga.", "Our list of phases has no other structure of this formula, so none was compared."], "structure": {"cell": {"a": 7.281, "c": 3.97}, "sites": [["La", "1a", 0, 0, 0], ["Rh", "1c", "1/3", "2/3", 0], ["Rh", "3k", 0.7949, 0.2051, 0.5], ["Ga", "3j", 0.5342, 0.4658, 0], ["Ga", "3k", 0.1984, 0.8016, 0.5]], "relaxed_in": "r²SCAN", "before_relaxation": {"source": "a calculated one from the Alexandria database", "space_group": "P-6m2", "cell": {"a": 7.399, "c": 3.951}, "sites": [["La", "1a", 0, 0, 0], ["Rh", "1c", "1/3", "2/3", 0], ["Rh", "3k", 0.7958, 0.2042, 0.5], ["Ga", "3j", 0.5332, 0.4668, 0], ["Ga", "3k", 0.1969, 0.8031, 0.5]]}}, "values": {"formation_energy_eV_per_atom": -0.685, "energy_above_hull_meV_per_atom": 84, "cohesive_energy_eV_per_atom": 4.57, "band_gap_eV": 0.0, "states_at_fermi_level_per_eV_per_atom": 0.39, "unenhanced_sommerfeld_coefficient_mJ_per_K2_per_mol_of_atoms": 0.93, "density_g_per_cm3": 8.83, "volume_Å3_per_atom": 16.57, "magnetic_order": "none", "dimensions_of_bonding": 3, "is_polar": false, "nearest_neighbours_Å": {"Rh–Ga": 2.53, "La–Ga": 3.19}, "neighbours": {"La": "12 Ga (6 at 3.19 and 6 at 3.67 Å), 6 Rh at 3.26 Å and 2 La at 3.97 Å", "Rh1": "9 Ga (3 at 2.53 and 6 at 2.61 Å) [tricapped trigonal prism]", "Rh2": "6 Ga (2 at 2.55 and 4 at 2.58 Å), 2 Rh at 2.80 Å and 2 La at 3.26 Å", "Ga1": "5 Rh (1 at 2.53 and 4 at 2.58 Å), 6 Ga (2 at 2.89 and 4 at 2.99 Å) and 2 La at 3.67 Å", "Ga2": "4 Rh (2 at 2.55 and 2 at 2.61 Å), 6 Ga (2 at 2.95 and 4 at 2.99 Å) and 2 La at 3.19 Å"}, "lowest_mixture_of_other_formulas": [{"formula": "RhGa", "space_group": "Pm-3m", "share_of_atoms": 0.545, "formation_energy_eV_per_atom": -0.727, "structure_is_from": "the Materials Project"}, {"formula": "LaRhGa3", "space_group": "Cmcm", "share_of_atoms": 0.455, "formation_energy_eV_per_atom": -0.82, "structure_is_from": "OQMD"}], "energy_above_that_mixture_meV_per_atom": 84}, "notes_on_the_results": {"notes": ["No lower state came from starting with parallel spins."]}, "run_times": {"relaxation_and_ground_state": ["The learned potential PET-MAD, first guess at the structure, which DFT may not use (11 atoms): 14 s on 4 vCPUs (AMD EPYC).", "r²SCAN single point, 5 runs (11 atoms): from 11 s (225 k-points, light settings) to 25 s (637 k-points) on 4 vCPUs (AMD EPYC), summing to 80 s.", "r²SCAN relaxation (11 atoms, 250 k-points, 5 steps): 10 s on 16 vCPUs (AMD EPYC).", "r²SCAN single point with band energies (11 atoms, 360 k-points, bands at 128 k-points): 13 s on 16 vCPUs (AMD EPYC).", "Together these used 12 vCPU-minutes."]}}